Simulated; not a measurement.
{"formula": "La2Rh3PtSi4", "space_group": "P-4m2", "property": "electric field gradients and quadrupole couplings", "method": {"name": "r²SCAN", "program": "dft", "known_error": "These runs use's own PAW data, which differ from the ground state's."}, "notes": ["The gradients are for atoms at rest. Vzz is the tensor's principal value of largest size. A coupling is the size of eQVzz/h, for the isotope's tabulated quadrupole moment Q (Stone, IAEA, INDC(NDS)-0833, 2021). A site's number counts its element's sites in the structure's order.", "Spin–orbit coupling is left out, which can move the gradients at and beside Pt. In our tests it moved some heavy elements' by next to nothing, and Bi's in Bi₂Se₃ by over half.", "We haven't compared a gradient at Pt with measurement, so the known error doesn't cover it."], "values": {"sites": {"La": {"Vzz_1e21_V_per_m2": 5.13, "asymmetry": 0.03, "isotope": "139La", "quadrupole_coupling_size_MHz": 25.6, "highest_NQR_line_MHz": 5.47}, "Rh1": {"Vzz_1e21_V_per_m2": -2.69, "asymmetry": 0.0}, "Rh2": {"Vzz_1e21_V_per_m2": -1.55, "asymmetry": 0.33}, "Pt": {"Vzz_1e21_V_per_m2": -1.65, "asymmetry": 0.0, "Vzz_axis": "along c"}, "Si1": {"Vzz_1e21_V_per_m2": -3.13, "asymmetry": 0.0}, "Si2": {"Vzz_1e21_V_per_m2": -3.12, "asymmetry": 0.0}, "Si3": {"Vzz_1e21_V_per_m2": -1.68, "asymmetry": 0.32}}}, "structure": {"cell": {"a": 4.185, "c": 10.096}, "sites": [["La", "2g", 0, 0.5, 0.2597], ["Rh", "1a", 0, 0, 0], ["Rh", "2g", 0, 0.5, 0.6245], ["Pt", "1b", 0.5, 0.5, 0], ["Si", "1c", 0.5, 0.5, 0.5], ["Si", "1d", 0, 0, 0.5], ["Si", "2g", 0, 0.5, 0.8675]], "relaxed_in": "r²SCAN", "starting_structure": "a calculated one from the Alexandria database"}, "ground_state": {"method": "r²SCAN", "program": "dft", "energy_above_hull_meV_per_atom": 64, "magnetic_order": "none"}, "notes_on_the_results": {"notes": ["By Löwdin's projections in the DFT code, Pt's d orbitals hold 8.91 electrons, and dxy + dx²−y² − (dxz + dyz)/2 − dz² is −0.08, with z along the axis of Vzz. These counts move charge from anions to cations, so they compare only between sites with like neighbours, and to about 0.03 electron. A positive imbalance makes Vzz more positive, but uneven p orbitals, which aren't counted, often outweigh it.", "The gradient at Pt is what is left of large parts that cancel.", "At La, Rh1, Rh2, Si1, Si2 and Si3, a coarser mesh of k-points may change the gradient by up to a quarter, or by 0.04 × 10²¹ V/m² where it is small."]}, "run_times": {"this_property": ["r²SCAN single point with electric field gradients (10 atoms, 2,250 k-points): 2.0 min on 4 vCPUs (Intel Xeon).", "r²SCAN single point with electric field gradients on a coarser k-mesh as a check (10 atoms, 1,024 k-points): 90 s on 4 vCPUs (Intel Xeon).", "r²SCAN single point (10 atoms, 486 k-points): 27 s on 4 vCPUs (AMD EPYC).", "Together these used 16 vCPU-minutes."]}}